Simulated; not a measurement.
{"formula": "Sc2Ti", "space_group": "C2/m", "property": "electric field gradients and quadrupole couplings", "method": {"name": "r²SCAN", "program": "dft", "known_error": "In our tests on 74 crystals, none a known magnet or with a U, 83 quadrupole couplings lay typically 10% from the measured ones, but small ones can be far off, and in four salts with nearly degenerate d orbitals Fe's Mössbauer splittings were mostly 1.6 to 3 times too large."}, "notes": ["The gradients are for atoms at rest. Vzz is the tensor's principal value of largest size. A coupling is the size of eQVzz/h, for the isotope's tabulated quadrupole moment Q (Stone, IAEA, INDC(NDS)-0833, 2021). A site's number counts its element's sites in the structure's order.", "The gradients are those of the magnetic state, whose order, uneven filling of the orbitals or slight distortion can give a site a gradient or an asymmetry that the structure's symmetry forbids. Where it makes a site's atoms differ, the largest is given. An NQR line leaves out the hyperfine field of that order, which would split it.", "The remaining notes are on the crystal's structure and ground state.", "r²SCAN can give a metal moments that are too large, or that the real one lacks, and can choose the wrong order."], "caution": "Some of these results are doubtful; see the notes after them.", "values": {"sites": {"Sc1": {"Vzz_1e21_V_per_m2": 1.54, "asymmetry": 0.45, "Vzz_axis": "at 25° to its shortest bond (to Sc)", "isotope": "45Sc", "quadrupole_coupling_size_MHz": 8.19, "highest_NQR_line_MHz": 1.72}, "Sc2": {"Vzz_1e21_V_per_m2": 1.15, "asymmetry": 0.91, "Vzz_axis": "towards a neighbouring Sc", "isotope": "45Sc", "quadrupole_coupling_size_MHz": 6.13, "highest_NQR_line_MHz": 1.2}, "Ti": {"Vzz_1e21_V_per_m2": 0.95, "asymmetry": 0.55, "isotope": "49Ti", "quadrupole_coupling_size_MHz": 5.69, "highest_NQR_line_MHz": 1.18}}}, "structure": {"cell": {"a": 11.616, "b": 3.199, "c": 7.435, "beta": 103.93}, "sites": [["Sc", "4i", 0.1332, 0, 0.0278], ["Sc", "4i", 0.1837, 0, 0.6361], ["Ti", "4i", 0.4707, 0, 0.6884]], "relaxed_in": "r²SCAN", "starting_structure": "a guess, made by putting other elements into another crystal's structure, and relaxing or resizing it with learned potentials"}, "ground_state": {"method": "r²SCAN", "program": "dft", "energy_above_hull_meV_per_atom": 64, "magnetic_order": "antiferromagnetic"}, "notes_on_the_results": {"notes": ["At Ti, a coarser mesh of k-points may change the gradient by up to a quarter, or by 0.04 × 10²¹ V/m² where it is small.", "Where the asymmetry is near 1, Vzz's sign and axis say little.", "The remaining notes are on the crystal's structure and ground state.", "In its magnetic order, a distortion strains the crystal by up to 0.5% and shifts atoms by up to 0.02 Å, which is averaged out in the structure that is given."]}, "run_times": {"this_property": ["r²SCAN single point with electric field gradients, 2 runs (12 atoms, spin-polarised): 2.0 min (336 k-points) and 3.8 min (756 k-points) on 16 vCPUs (AMD EPYC)."]}}